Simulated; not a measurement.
{"step": "AlH2(N(CH3)3)* → AlH2* + N(CH3)3*", "face": "RhAl(110)", "about": "Part of a network of reactions for the thermal atomic layer deposition of RhAl on itself. The slab was cut from the crystal at rev-vdW-DF2's lattice (a = 2.990 Å), and is 6.4 Å thick, with its lowest 50% of atoms held and Al and Rh outermost. In rev-vdW-DF2 it had the lowest surface energy of 8 endings of 5 low-index faces that aren't polar, each in its smallest cell, at chemical potentials midway between those of the film's equilibria with its two neighbouring solids. In rev-vdW-DF2's tests of this slab with Cl, CO and an adatom, a finer k-mesh than the energies' moved an energy of adsorption by up to 0.04 eV (2.3%), a wider cell (where the site was the same) by 0.009 eV (0.5%), and more held layers by 0.06 eV (3.7%), where the percentages are of those energies' mean size.", "method": "Plane-wave PAW DFT in our DFT code. rev-vdW-DF2 made the structures and vibrations, from starts that learned potentials proposed, and r²SCAN+rVV10, optB88-vdW and RPBE are single points on those structures. optB88-vdW is close kin to rev-vdW-DF2, so their agreement shows little, and RPBE has no dispersion, so it binds large fragments too weakly. A star marks what is adsorbed. Each fragment is alone in its cell on a clean face, where a film that grows is crowded and rough. Energies are electronic, with no zero-point energy unless they say so. The slab is Al32Rh32, with its lowest 32 atoms held, in a cell of 1.01 nm² by 25 Å, with a dipole correction. Its k-mesh is 2×2 shifted for structures and 3×3 for energies, which are extrapolated from a Gaussian smearing of 0.2 eV. Each energy had a search for lower electronic states. rev-vdW-DF2's also tested for a magnet, and the other methods have spin only where it found one. Wavenumbers are with the slab held still, so by the reduced mass the stretch of a bond to one of its atoms is too low, by up to about half where that atom is much the lighter. Reactants and products are each at their lowest found, and apart, from runs that aren't among those timed here. Atoms count as bonded within 1.22 times the sum of their covalent radii plus 0.1 Å, and hollows of different stacking aren't told apart.", "search": "The learned potential PET-MAD began 18 scans and 40 guesses with the bonds half made, and refined the lowest, which it also tried at 24 other places. Another learned potential climbed from 32 copies of the lowest tops. DFT tried 2 of the lowest paths, and a lower one may exist. Moves between sites and conformers are taken to be faster than the step. One calculator jumped between all these structures, which is the likely cause of any warning on its trajectory's energy.", "known_errors": ["Against 15 barriers of small molecules on Ru, Rh, Ir and NiAl, derived from measurements (three are those of functionals that match molecular beams, one of them RPBE), the mean absolute error was 0.41 eV (46% of the mean size) in rev-vdW-DF2, 0.50 (55%) in r²SCAN+rVV10, 0.35 (39%) in optB88-vdW and 0.16 (18%) in RPBE. On average rev-vdW-DF2 put the 7 from the gas 0.56 eV (77%) too low, the 5 splittings on the surface 0.29 eV (31%) too low and the 3 recombinations 0.28 eV (22%) too high. In rev-vdW-DF2, 29 differences between them of over 0.2 eV (0.87 on average) were 58% off, and 86% had the right sign. So rev-vdW-DF2 missed our pass mark (0.2 eV and 25%, with differences under 50% off and 85% right in sign). RPBE met it. Trends between faces are barely tested. No measured case had a halogen, a precursor or a large ligand, or was on Mo or a silicide.", "In all 26 whole reactions that were checked against tabulated enthalpies (of metal halides, carbonyls and RuO₄), all four methods put the way from the gaseous precursor to the film too far uphill, by a mean 1.6 to 1.9 eV a molecule (47% to 57% of the mean size). Their spread doesn't show this error, and how it's shared among the steps is unknown.", "A random 162 steps were searched again on PET-MAD alone, about three times as hard and from another seed. In rev-vdW-DF2 its top was over 0.1 eV lower (about 14% of a typical barrier) in 24, and that much higher in 11. Only 10 of the lower ones were converged saddles that lead to the products, and those were at most 0.5 eV lower.", "As a test of the program alone, VASP made r²SCAN+rVV10 single points on the same structures for 1099 steps of smaller fragments without spin. Its barriers differed from our DFT code's by a mean 0.004 eV (0.6% of their mean size), and by at most 0.03."], "outcome": "The top is a saddle that was converged on DFT's forces, with a negative curvature along its mode. DFT relaxations from its two sides gave the structures before and after it. Those could stop at 0.05 eV/Å, so either may be a shelf and no true minimum.", "top_above_the_reactants_eV": {"rev-vdW-DF2": 0.81, "r²SCAN+rVV10": 0.9, "optB88-vdW": 0.79, "RPBE": 0.67, "range": "0.23 eV, 29% of their mean size (0.11 eV without RPBE)"}, "reaction_energy_eV": {"rev-vdW-DF2": 0.22, "r²SCAN+rVV10": 0.26, "optB88-vdW": 0.2, "RPBE": 0.39, "range": "0.19 eV, 71% of their mean size (0.06 eV without RPBE)", "signs": "agree"}, "rates": {"about": "By transition-state theory, at kT/h over the highest in free energy of the top and the two sides, with no tunnelling, diffusion or count of equivalent paths. Where two fragments meet, a constant is per site, and is to be multiplied by both coverages. The adsorbate's atoms vibrate harmonically on a rigid slab, with imaginary modes and those under 50 cm⁻¹ raised to that, which understates the entropy of what is loosely bound.", "°C": [200, 300, 400], "forward": {"rev-vdW-DF2_zero_point_change_to_the_top_eV": -0.08, "rev-vdW-DF2_prefactor_over_the_top_at_300_°C_per_s": "3.0e+13", "log10_rate_constant_per_s": {"rev-vdW-DF2": [5.7, 7.1, 8.1], "r²SCAN+rVV10": [4.7, 6.3, 7.4], "optB88-vdW": [5.9, 7.2, 8.2], "RPBE": [7.1, 8.3, 9.1], "range": [2.4, 2.0, 1.7], "range_without_RPBE": [1.2, 0.9, 0.8]}}, "backward": {"rev-vdW-DF2_zero_point_change_to_the_top_eV": -0.04, "rev-vdW-DF2_prefactor_over_the_top_at_300_°C_per_s": "2.5e+13", "log10_rate_constant_per_s": {"rev-vdW-DF2": [7.5, 8.5, 9.3], "r²SCAN+rVV10": [7.0, 8.2, 9.0], "optB88-vdW": [7.5, 8.6, 9.3], "RPBE": [10.8, 11.3, 11.6], "range": [3.8, 3.1, 2.6], "range_without_RPBE": [0.5, 0.4, 0.3]}}}, "in_rev-vdW-DF2": {"apart": {"AlH2(N(CH3)3)*": "Al to 2 Al and 2 Rh; H to 1 Rh", "AlH2*": "Al to 2 Al and 2 Rh; H to 1 Rh", "N(CH3)3*": "N to 1 Al"}, "along_the_path": {"before": {"eV_against_the_top_on_the_structures_mesh": -0.82, "parting_Al1–N6_Å": 2.09, "bonded": "Al to 2 Al and 2 Rh; H to 1 Rh"}, "top": {"eV_against_the_top_on_the_structures_mesh": 0.0, "parting_Al1–N6_Å": 3.7, "bonded": "Al to 2 Al and 2 Rh; H to 1 Rh"}, "after": {"eV_against_the_top_on_the_structures_mesh": -0.49, "parting_Al1–N6_Å": 4.24, "bonded": "Al to 2 Al and 2 Rh; N to 1 Al; H to 1 Rh"}}, "at_the_top": {"bonds_to_the_slab_Å": {"Al1–Rh(s)": [2.41, 2.48], "Al1–Al(s)": [2.91, 2.94], "H16–Rh(s)": [1.65]}, "own_bonds_Å": {"C2–N6": 1.46, "N6–C7": 1.46, "N6–C11": 1.46, "Al1–H15": 1.59, "Al1–H16": 2.01}, "bader_charge_e": 0.83, "bader_charges_e": {"Al1": 1.85, "C2": 0.32, "N6": -0.96, "C7": 0.33, "C11": 0.32}, "work_function_eV": {"clean": 5.05, "with_it": 4.61}, "d_band_centre_of_the_bonded_atoms_when_clean_eV": -1.61, "largest_move_of_a_slab_atom_Å": 0.18, "wavenumbers_cm-1": "45i 36 51 58 84 87 139 182 246 266 279 298 317 384 413 421 443 483 619 817 1021 1022 1034 1080 1085 1166 1249 1254 1385 1389 1412 1424 1428 1430 1446 1452 1457 1743 1870 2811 2821 2831 2941 2962 2966 2985 3014 3017", "structure_Å": "Al1 0.00 0.00 1.87; C2 4.78 -0.23 3.33; H3 5.03 -1.10 2.70; H4 5.28 -0.35 4.32; H5 5.18 0.67 2.84; N6 3.33 -0.13 3.47; C7 2.98 1.05 4.25; H8 3.43 1.02 5.27; H9 3.35 1.96 3.74; H10 1.89 1.13 4.35; C11 2.80 -1.35 4.07; H12 3.01 -2.21 3.42; H13 1.72 -1.26 4.21; H14 3.26 -1.55 5.07; H15 -0.15 0.08 3.45; H16 1.20 1.59 1.59; Al(s) 1.85 -1.23 -0.05; Al(s) -1.73 1.30 -0.08; Rh(s) 0.94 1.30 -0.01; Rh(s) -0.77 -1.14 -0.11"}}, "run_times": ["a search for a fragment's poses with the learned potential PET-MAD (80 atoms): 423 s on 16 vCPUs (AMD EPYC).", "a search for a step's saddles with the learned potential PET-MAD (80 atoms): 893 s on 16 vCPUs (AMD EPYC).", "rev-vdW-DF2 search for a saddle and its ends in our DFT code, with the learned potential PET-MAD choosing the steps (80 atoms): 1,790 s on 16 vCPUs (AMD EPYC).", "rev-vdW-DF2 relaxation of a slab in our DFT code (64 atoms): 21 s on 16 vCPUs (AMD EPYC).", "rev-vdW-DF2 single point on a slab in our DFT code, with a search for lower electronic states, 3 runs (64 to 80 atoms): 12 to 261 s each on 16 vCPUs (AMD EPYC, Intel Xeon).", "r²SCAN+rVV10 single point on a slab in our DFT code, with a search for lower electronic states, 2 runs (64 to 80 atoms): 72 to 84 s each on 16 vCPUs (AMD EPYC).", "optB88-vdW single point on a slab in our DFT code, with a search for lower electronic states, 2 runs (64 to 80 atoms): 21 to 39 s each on 16 vCPUs (AMD EPYC).", "RPBE single point on a slab in our DFT code, with a search for lower electronic states, 2 runs (64 to 80 atoms): 18 to 27 s each on 16 vCPUs (AMD EPYC).", "searches for saddles and their ends with a learned potential, and not DFT (80 atoms): 39 s on one shared H100.", "rev-vdW-DF2 force constants of an adsorbate by finite differences in our DFT code, 3 runs (80 atoms): 294 to 940 s each on 16 vCPUs (AMD EPYC, Intel Xeon)."]}